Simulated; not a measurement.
{"formula": "Ti3Ni2Rh2As4", "space_group": "Pm", "property": "band gap", "method": {"name": "HSE06, without phonons or spin–orbit coupling", "program": "dft", "known_error": "In our tests HSE06 closed several narrow gaps, of up to 0.3 eV, and an optical one of 0.75 eV. A zero can also be false where the real crystal has a lower symmetry."}, "values": {"band_gap_eV": 0.0}, "structure": {"cell": {"a": 6.23, "b": 3.729, "c": 7.233, "beta": 90.51}, "sites": [["Ti", "1a", 0, 0, 0], ["Ti", "1a", 0.48, 0, 0.1417], ["Ti", "1b", 0.5596, 0.5, 0.5051], ["Ni", "1a", 0.4024, 0, 0.7666], ["Ni", "1b", 0.6587, 0.5, 0.8788], ["Rh", "1a", 0.8664, 0, 0.3855], ["Rh", "1b", 0.1933, 0.5, 0.249], ["As", "1a", 0.2562, 0, 0.4679], ["As", "1a", 0.7801, 0, 0.7085], ["As", "1b", 0.2715, 0.5, 0.9138], ["As", "1b", 0.7797, 0.5, 0.1845]], "relaxed_in": "r²SCAN", "starting_structure": "a calculated one from the Open Quantum Materials Database"}, "ground_state": {"method": "r²SCAN", "program": "dft", "energy_above_hull_meV_per_atom": 69, "band_gap_eV": 0.0, "magnetic_order": "none"}, "run_times": {"this_property": ["HSE06 single point with band energies (11 atoms, 105 k-points, bands at 15 k-points): 73 s on 16 vCPUs (Intel Xeon)."]}}